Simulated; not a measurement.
{"layers_of": "CO", "formula": "CO", "series": "Only the coverage changes.", "face": "C49-TiSi₂(021)", "about": "Part of a network of reactions for the thermal atomic layer deposition of TiSi2 on itself. The slab was cut from the crystal at rev-vdW-DF2's lattice (a = 3.537, b = 13.585, c = 3.572 Å), and is 8.6 Å thick, with its lowest 56% of atoms held and Si outermost. In rev-vdW-DF2 it had the lowest surface energy, by only 0.1%, of 34 endings of 9 low-index faces that aren't polar, each in its smallest cell, at chemical potentials midway between those of the film's equilibria with its two neighbouring solids. In rev-vdW-DF2's tests of this slab with Cl, CO and an adatom, a finer k-mesh than the energies' moved an energy of adsorption by up to 0.010 eV (0.7%), a wider cell (where the site was the same) by 0.01 eV (0.8%), and more held layers by 0.04 eV (3.3%), where the percentages are of those energies' mean size. By rev-vdW-DF2's static energies this ending would take up more Si even at the film's Si-poor limit, so a lone fragment here binds to a face that would probably be partly covered. The solid TiSi2 of a cycle's reactions is the usual form, against which this one's static energy is -0.015 eV an atom in rev-vdW-DF2. The film is taken to be this form of the crystal, though it may grow in another, or be amorphous.", "method": "Plane-wave PAW DFT in our DFT code. rev-vdW-DF2 made the structures and vibrations, from starts that learned potentials proposed, and r²SCAN+rVV10, optB88-vdW and RPBE are single points on those structures. optB88-vdW is close kin to rev-vdW-DF2, so their agreement shows little. RPBE has no dispersion, so it binds large fragments too weakly, to the slab and to each other. A star marks what is adsorbed. Energies are electronic, with no zero-point energy unless they say so. PET-MAD ran with D3 dispersion. The slab is Ti30Si60, with its lowest 50 atoms held, in a cell of 1.36 nm² by 25 Å, with a dipole correction. Its k-mesh is 2×2 shifted for structures and 3×3 for energies, which are extrapolated from a Gaussian smearing of 0.2 eV. Each energy had a search for lower electronic states. rev-vdW-DF2's also tested for a magnet, and the other methods have spin only where it found one. Each layer is the lowest that was found with every copy whole and touching the slab, and with no atom of the slab over about 1.8 Å from its site. It has to repeat with the cell, so an order that doesn't fit is missed. Copies may not come within bonding distance, of about 1.25 single bonds, except by metal, Si or B atoms, or as bare P. Nothing here tests a layer against breaking up, or against a compound of the film.", "known_errors": ["Against 9 binding energies of H, O and small molecules on Ru, Rh and Ir, derived from measurements, the mean absolute error was 0.33 eV (29% of the mean size) in rev-vdW-DF2, 0.49 (43%) in r²SCAN+rVV10, 0.33 (29%) in optB88-vdW and 0.29 (25%) in RPBE. In rev-vdW-DF2, all of them were too strong. RPBE's error is mostly that of NH₃ and two alkanes, which it binds too weakly or not at all. In rev-vdW-DF2, 7 differences between them of over 0.2 eV (0.61 on average) were 25% off, and 100% had the right sign. So rev-vdW-DF2 missed our pass mark (0.2 eV and 25%, with differences under 50% off and 85% right in sign). Trends between faces are barely tested. No measured case had a halogen, a precursor or a large ligand, or was on Mo or a compound.", "Against the 7 densest layers seen in vacuum on Ru and Rh, the mean absolute error was 0.10 of a layer (17% of the mean size) in rev-vdW-DF2, 0.14 (23%) in r²SCAN+rVV10, 0.10 (17%) in optB88-vdW and 0.08 (14%) in RPBE. Ours end where one more molecule binds by under 30 kT, partly at assumed temperatures, and Cl's and Br's were 56% and 31% too dense in rev-vdW-DF2, though slow sticking may limit the measured ones. Against 2 measured falls of binding with coverage on Ru, the mean absolute error was 0.18 eV (41% of the mean size) in rev-vdW-DF2, 0.15 (34%) in r²SCAN+rVV10, 0.18 (40%) in optB88-vdW and 0.07 (16%) in RPBE. So rev-vdW-DF2 met our pass mark (20% in the layers, and 0.2 eV and 50% in the falls). No measured case was of a large ligand, or on Mo or a compound.", "For 42 random fragments and faces, a search twice as long from another seed differed by 0.010 eV a copy on average over 216 counts (4% of their mean change with coverage), and 0.24 at worst, where no atom of the slab had moved by over 0.8 Å. Where one had, it was 0.037 eV a copy on average over 69 counts (11% of their mean change with coverage), and 0.23 at worst.", "In 54 random cases with no spin in the narrower cells, VASP's r²SCAN+rVV10 gave the changes in a copy's mean energy with coverage within 0.011 eV of this program's on average (2.4% of their mean size), and 0.05 eV at worst."], "search": "At each count the learned potential PET-MAD began 80 to 96 relaxations, of ordered and random arrangements and of changes to the lowest. Another learned potential also ranked the lowest, with short anneals. DFT relaxed up to 4 of each count, and a lower one may exist.", "reaction": "CO(g) → CO*", "how_to_read": "A further copy's energy is the mean for those added since the row before. Structures have z from the clean slab's highest atom. Only the last listed copy vibrates, with everything else still, and it needn't be a typical one.", "clean_face_in_rev-vdW-DF2": {"sides_Å": [[11.71, 0.0], [-1.65, 11.59]], "repeats_of_its_smallest_cell": 5, "work_function_eV": 4.95, "highest_atoms_Å": "Si 8.72 1.95 -2.32; Si 6.04 4.27 -2.32; Si 9.74 11.22 -2.32; Si 0.70 8.90 -2.32; Si 3.37 6.58 -2.32; Si 4.95 11.10 -1.83; Si 3.93 1.83 -1.83; Si 7.62 8.78 -1.83; Si 10.29 6.46 -1.83; Si 1.26 4.14 -1.83; Ti 3.24 9.13 -1.30; Ti 0.57 11.44 -1.30; Ti 5.91 6.81 -1.30; Ti 8.58 4.49 -1.31; Ti 11.25 2.17 -1.31; Ti 6.46 2.05 -1.03; Ti 3.79 4.37 -1.03; Ti 7.48 11.32 -1.03; Ti 10.16 9.00 -1.03; Ti 1.12 6.68 -1.03; Si 4.80 0.13 -0.28; Si 2.12 2.45 -0.28; Si 5.81 9.41 -0.28; Si 8.49 7.08 -0.28; Si -0.55 4.76 -0.28; Si 0.87 9.10 0.00; Si 9.91 11.42 0.00; Si 3.55 6.78 0.00; Si 6.22 4.46 0.00; Si 8.89 2.14 0.00"}, "layers": [{"copies": 1, "per_nm²": 0.7, "each_further_copy_eV": {"rev-vdW-DF2": -1.13, "r²SCAN+rVV10": -1.14, "optB88-vdW": -1.09, "RPBE": -0.69, "range": "0.45 eV, 44% of their mean size (0.05 eV without RPBE)", "signs": "agree"}, "in_rev-vdW-DF2": {"copies_by_their_bonds": {"C to 1 Ti": 1}, "bonds_to_the_slab_Å": {"C–Ti": "2.09"}, "mean_bader_charge_e": -0.38, "work_function_eV": 5.04, "largest_move_of_a_slab_atom_Å": 0.14, "the_last_copy's_wavenumbers_cm-1": "62 80 322 380 404 1937", "structure_Å": "C 8.95 -0.48 1.10; O 8.87 -0.58 2.25"}}, {"copies": 3, "per_nm²": 2.2, "each_further_copy_eV": {"rev-vdW-DF2": -1.16, "r²SCAN+rVV10": -1.17, "optB88-vdW": -1.13, "RPBE": -0.69, "range": "0.48 eV, 46% of their mean size (0.04 eV without RPBE)", "signs": "agree"}, "mean_of_all_copies_eV": {"rev-vdW-DF2": -1.15, "r²SCAN+rVV10": -1.16, "optB88-vdW": -1.12, "RPBE": -0.69}, "in_rev-vdW-DF2": {"copies_by_their_bonds": {"C to 1 Ti": 3}, "bonds_to_the_slab_Å": {"C–Ti": "2.08 to 2.09"}, "to_the_nearest_other_copy_Å": "3.39", "mean_bader_charge_e": -0.38, "work_function_eV": 5.24, "largest_move_of_a_slab_atom_Å": 0.12, "the_last_copy's_wavenumbers_cm-1": "68 83 324 387 403 1929", "structure_Å": "C 10.02 8.85 1.10; O 9.96 8.78 2.26; C 0.88 6.56 1.09; O 0.77 6.51 2.24; C 7.40 11.07 1.09; O 7.36 10.95 2.24"}}, {"copies": 5, "per_nm²": 3.7, "each_further_copy_eV": {"rev-vdW-DF2": -1.18, "r²SCAN+rVV10": -1.19, "optB88-vdW": -1.14, "RPBE": -0.71, "range": "0.48 eV, 45% of their mean size (0.05 eV without RPBE)", "signs": "agree"}, "mean_of_all_copies_eV": {"rev-vdW-DF2": -1.16, "r²SCAN+rVV10": -1.17, "optB88-vdW": -1.13, "RPBE": -0.7}, "in_rev-vdW-DF2": {"copies_by_their_bonds": {"C to 1 Ti": 5}, "bonds_to_the_slab_Å": {"C–Ti": "2.08"}, "to_the_nearest_other_copy_Å": "3.54", "mean_bader_charge_e": -0.39, "work_function_eV": 5.46, "largest_move_of_a_slab_atom_Å": 0.11, "the_last_copy's_wavenumbers_cm-1": "69 82 326 395 403 1924", "structure_Å": "C 1.00 6.54 1.08; O 0.93 6.47 2.24; C 7.36 11.18 1.08; O 7.29 11.10 2.24; C 3.67 4.22 1.08; O 3.60 4.15 2.24; C 10.03 8.86 1.08; O 9.97 8.78 2.24; C 6.34 1.91 1.08; O 6.27 1.83 2.24"}}, {"copies": 8, "per_nm²": 5.9, "each_further_copy_eV": {"rev-vdW-DF2": -1.1, "r²SCAN+rVV10": -1.12, "optB88-vdW": -1.07, "RPBE": -0.6, "range": "0.52 eV, 53% of their mean size (0.05 eV without RPBE)", "signs": "agree"}, "mean_of_all_copies_eV": {"rev-vdW-DF2": -1.14, "r²SCAN+rVV10": -1.15, "optB88-vdW": -1.11, "RPBE": -0.66}, "in_rev-vdW-DF2": {"copies_by_their_bonds": {"C to 1 Ti": 8}, "bonds_to_the_slab_Å": {"C–Ti": "2.08"}, "to_the_nearest_other_copy_Å": "3.49 to 3.61", "mean_bader_charge_e": -0.41, "work_function_eV": 5.74, "largest_move_of_a_slab_atom_Å": 0.19, "the_last_copy's_wavenumbers_cm-1": "74 88 321 379 387 1898", "structure_Å": "C 0.98 6.59 1.07; O 0.91 6.52 2.22; C 7.42 11.25 1.08; O 7.38 11.20 2.24; C 3.71 4.21 1.07; O 3.66 4.14 2.22; C 10.01 8.82 1.07; O 9.92 8.74 2.22; C 6.30 1.88 1.07; O 6.23 1.78 2.22; C 3.44 9.35 0.95; O 3.55 9.46 2.10; C 6.10 7.04 0.95; O 6.20 7.16 2.10; C -0.27 2.38 0.95; O -0.17 2.50 2.10"}}, {"copies": 10, "per_nm²": 7.4, "each_further_copy_eV": {"rev-vdW-DF2": -1.05, "r²SCAN+rVV10": -1.07, "optB88-vdW": -1.02, "RPBE": -0.53, "range": "0.54 eV, 59% of their mean size (0.05 eV without RPBE)", "signs": "agree"}, "mean_of_all_copies_eV": {"rev-vdW-DF2": -1.12, "r²SCAN+rVV10": -1.14, "optB88-vdW": -1.09, "RPBE": -0.64}, "in_rev-vdW-DF2": {"copies_by_their_bonds": {"C to 1 Ti": 10}, "bonds_to_the_slab_Å": {"C–Ti": "2.08"}, "to_the_nearest_other_copy_Å": "3.53 to 3.54", "mean_bader_charge_e": -0.41, "work_function_eV": 5.89, "largest_move_of_a_slab_atom_Å": 0.19, "the_last_copy's_wavenumbers_cm-1": "77 87 327 386 391 1894", "structure_Å": "C 3.65 4.21 1.07; O 3.58 4.13 2.23; C 0.98 6.51 1.07; O 0.90 6.43 2.23; C -1.69 8.84 1.08; O -1.75 8.75 2.23; C 7.34 11.15 1.07; O 7.27 11.07 2.23; C 6.32 1.88 1.07; O 6.25 1.79 2.23; C 8.74 4.67 0.95; O 8.83 4.78 2.10; C 6.07 6.99 0.95; O 6.16 7.10 2.10; C 3.40 9.32 0.95; O 3.50 9.44 2.10; C 2.37 0.03 0.95; O 2.47 0.14 2.10; C -0.30 2.35 0.95; O -0.20 2.46 2.10"}}, {"copies": 13, "per_nm²": 9.6, "each_further_copy_eV": {"rev-vdW-DF2": -0.35, "r²SCAN+rVV10": -0.42, "optB88-vdW": -0.34, "RPBE": 0.17, "range": "0.59 eV, 184% of their mean size (0.08 eV without RPBE)", "signs": "differ, but only by RPBE's"}, "mean_of_all_copies_eV": {"rev-vdW-DF2": -0.94, "r²SCAN+rVV10": -0.97, "optB88-vdW": -0.92, "RPBE": -0.45}, "in_rev-vdW-DF2": {"copies_by_their_bonds": {"C to 1 Ti": 10, "C to 1 Si": 3}, "bonds_to_the_slab_Å": {"C–Si": "1.87 to 1.88", "C–Ti": "2.05 to 2.07"}, "to_the_nearest_other_copy_Å": "2.95 to 2.99", "mean_bader_charge_e": -0.44, "work_function_eV": 5.57, "largest_move_of_a_slab_atom_Å": 0.21, "the_last_copy_is_bonded": "C to 1 Ti", "the_last_copy's_wavenumbers_cm-1": "83 114 335 413 426 1890", "structure_Å": "C 0.92 6.29 1.03; O 0.85 6.08 2.18; C -0.09 2.46 0.92; O 0.08 2.61 2.07; C 6.22 4.41 1.95; O 6.15 4.35 3.09; C 7.30 10.92 1.04; O 7.23 10.71 2.19; C 0.87 9.08 1.96; O 0.83 9.03 3.10; C 6.14 7.21 0.92; O 6.26 7.40 2.07; C 9.79 8.75 1.03; O 9.60 8.65 2.18; C 8.96 4.93 0.88; O 9.14 5.14 2.02; C 6.07 1.60 0.99; O 5.90 1.40 2.13; C 2.45 0.26 0.91; O 2.59 0.46 2.05; C 3.61 9.42 0.91; O 3.79 9.59 2.05; C 8.84 2.14 1.95; O 8.78 2.07 3.09; C 3.42 4.13 1.04; O 3.23 4.03 2.19"}}, {"copies": 15, "per_nm²": 11.1, "each_further_copy_eV": {"rev-vdW-DF2": -0.35, "r²SCAN+rVV10": -0.42, "optB88-vdW": -0.35, "RPBE": 0.2, "range": "0.62 eV, 188% of their mean size (0.07 eV without RPBE)", "signs": "differ, but only by RPBE's"}, "mean_of_all_copies_eV": {"rev-vdW-DF2": -0.86, "r²SCAN+rVV10": -0.9, "optB88-vdW": -0.84, "RPBE": -0.36}, "in_rev-vdW-DF2": {"copies_by_their_bonds": {"C to 1 Ti": 10, "C to 1 Si": 5}, "bonds_to_the_slab_Å": {"C–Si": "1.87", "C–Ti": "2.05 to 2.06"}, "to_the_nearest_other_copy_Å": "2.98 to 3.00", "mean_bader_charge_e": -0.46, "work_function_eV": 5.45, "largest_move_of_a_slab_atom_Å": 0.23, "the_last_copy_is_bonded": "C to 1 Ti", "the_last_copy's_wavenumbers_cm-1": "95 128 335 425 427 1856", "structure_Å": "C 3.62 9.56 0.90; O 3.79 9.75 2.04; C 9.78 8.57 1.01; O 9.62 8.38 2.15; C 0.86 9.07 1.95; O 0.81 8.99 3.09; C 8.97 4.93 0.90; O 9.15 5.13 2.04; C -0.06 2.62 0.89; O 0.11 2.82 2.04; C 6.30 7.24 0.90; O 6.47 7.44 2.04; C 9.89 11.40 1.95; O 9.84 11.34 3.09; C 2.60 0.29 0.90; O 2.77 0.48 2.04; C 6.10 1.60 1.01; O 5.94 1.40 2.15; C 0.75 6.25 1.01; O 0.59 6.05 2.15; C 8.89 2.12 1.95; O 8.85 2.04 3.09; C 6.22 4.43 1.95; O 6.19 4.34 3.09; C 3.43 3.92 1.01; O 3.28 3.72 2.15; C 3.54 6.74 1.95; O 3.51 6.65 3.09; C 7.11 10.88 1.01; O 6.95 10.69 2.15"}}, {"copies": 16, "per_nm²": 11.8, "each_further_copy_eV": {"rev-vdW-DF2": 0.21, "r²SCAN+rVV10": 0.03, "optB88-vdW": 0.27, "RPBE": 1.1, "range": "1.07 eV, 266% of their mean size (0.24 eV without RPBE)", "signs": "too near zero to tell"}, "mean_of_all_copies_eV": {"rev-vdW-DF2": -0.8, "r²SCAN+rVV10": -0.84, "optB88-vdW": -0.77, "RPBE": -0.27}, "in_rev-vdW-DF2": {"copies_by_their_bonds": {"C to 1 Ti": 8, "C to 1 Si": 6, "C to 1 Si and 1 Ti": 2}, "bonds_to_the_slab_Å": {"C–Si": "1.84 to 2.38", "C–Ti": "2.02 to 2.06"}, "to_the_nearest_other_copy_Å": "2.64 to 3.03", "mean_bader_charge_e": -0.47, "work_function_eV": 5.43, "largest_move_of_a_slab_atom_Å": 0.23, "the_last_copy_is_bonded": "C to 1 Si", "the_last_copy's_wavenumbers_cm-1": "94 114 271 308 342 2007", "structure_Å": "C 8.97 2.24 1.90; O 8.98 2.25 3.05; C 2.72 0.39 0.84; O 2.93 0.65 1.97; C 3.62 9.57 0.89; O 3.79 9.77 2.04; C 7.04 10.96 1.00; O 6.81 10.81 2.14; C 3.25 4.01 0.97; O 2.97 3.89 2.10; C 8.48 5.12 0.86; O 8.43 5.32 2.03; C 0.83 9.35 1.94; O 0.82 9.64 3.04; C 0.18 2.16 0.86; O 0.39 2.14 2.03; C 3.80 6.77 1.94; O 4.09 6.81 3.04; C 6.37 7.38 0.84; O 6.60 7.63 1.97; C 9.79 11.18 1.97; O 9.64 10.85 3.05; C -0.62 4.69 1.39; O -0.62 4.68 2.54; C 1.13 6.69 1.01; O 1.13 6.70 2.19; C 9.88 8.42 0.97; O 9.80 8.12 2.10; C 6.17 1.55 1.00; O 6.05 1.31 2.14; C 6.00 4.31 1.97; O 5.69 4.11 3.05"}}], "denser_layers": "With 18 copies DFT's relaxations left no such layer: a copy rose out of contact with the slab (4 starts); two copies came within bonding distance (3 starts). So the last row is where the search ended, and a real layer may saturate before or after it.", "whether_the_methods_agree_on_further_copies": {"margin_eV": 0.05, "on_each_member's_sign": {"agree": 5, "disagree": 2, "too_close_to_tell": 1}, "on_each_pair's_order": {"agree": 22, "disagree": 0, "too_close_to_tell": 6}}, "run_times": ["a search for a fragment's layers with the learned potential PET-MAD (140 atoms): 2,813 s on 16 vCPUs (Intel Xeon).", "anneals by molecular dynamics, and relaxations with a learned potential, and not DFT, 10 runs (92 to 130 atoms): 83 to 153 s each on one shared H100.", "relaxations with a learned potential, and not DFT, 10 runs (92 to 130 atoms): 1 to 6 s each on one shared H100.", "rev-vdW-DF2 relaxation of a slab in our DFT code, 46 runs (90 to 130 atoms): 37 to 1,665 s each on 16 vCPUs (AMD EPYC, Intel Xeon).", "rev-vdW-DF2 single point on a slab in our DFT code, with a search for lower electronic states, 10 runs (90 to 122 atoms): 31 to 972 s each on 16 vCPUs (AMD EPYC, Intel Xeon).", "r²SCAN+rVV10 single point on a slab in our DFT code, with a search for lower electronic states, 9 runs (90 to 122 atoms): 119 to 538 s each on 16 vCPUs (AMD EPYC, Intel Xeon).", "optB88-vdW single point on a slab in our DFT code, with a search for lower electronic states, 9 runs (90 to 122 atoms): 33 to 99 s each on 16 vCPUs (AMD EPYC, Intel Xeon).", "RPBE single point on a slab in our DFT code, with a search for lower electronic states, 9 runs (90 to 122 atoms): 36 to 116 s each on 16 vCPUs (AMD EPYC, Intel Xeon).", "rev-vdW-DF2 force constants of an adsorbate by finite differences in our DFT code, 8 runs (92 to 122 atoms): 172 to 637 s each on 16 vCPUs (AMD EPYC, Intel Xeon)."]}